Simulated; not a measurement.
{"material": "amorphous Zr₇₉B₁₃Si₈", "nominal_atomic_percent": {"B": 13.0, "Si": 8.0, "Zr": 79.0}, "how_its_cells_were_made": "The learned potential PET-MAD-S 1.6 cooled 6 melts of about 100 atoms (starting temperature 3700 to 4200 K) at 100 to 110 K/ps, with its pressure corrected to DFT's, to 45% of their starting temperature, and then to 300 K in a few ps. VASP, in r²SCAN at one k-point, without spin, then relaxed each glass's atoms and volume at 0 K. So fast a quench leaves more disorder than a real glass has, and the composition may really crystallise or unmix.", "cell": "Number 2 of 6. One cell's values scatter about the glass's.", "atoms_in_the_cell": {"B": 14, "Si": 8, "Zr": 81}, "structure": {"method": "A learned potential's quench, relaxed in r²SCAN by VASP.", "cubic_cell_side_angstrom": 12.781, "positions_angstrom": {"B": [[8.48, 7.6, 7.54], [0.18, 6.88, 9.21], [7.79, 7.86, 0.03], [8.31, 4.58, 3.72], [8.9, 2.15, 7.91], [8.26, 10.59, 9.94], [9.85, 12.05, 1.93], [1.75, 11.36, 0.44], [11.22, 9.92, 7.95], [9.69, 3.66, 7.69], [7.5, 8.55, 6.39], [5.54, 5.26, 5.27], [2.75, 12.6, 9.28], [9.54, 10.88, 0.68]], "Si": [[6.51, 0.35, 12.49], [11.02, 5.68, 1.1], [3.43, 11.01, 8.25], [8.42, 9.29, 1.5], [12.72, 9.22, 4.5], [0.48, 10.8, 11.57], [3.98, 6.51, 2.04], [2.22, 2.7, 3.86]], "Zr": [[8.15, 8.19, 10.24], [0.2, 2.71, 9.36], [3.39, 3.82, 1.62], [10.4, 8.32, 12.73], [8.73, 10.2, 7.68], [2.23, 10.22, 5.89], [5.75, 1.86, 1.91], [4.15, 12.06, 0.82], [7.57, 0.36, 7.0], [7.79, 3.47, 6.08], [5.04, 7.62, 4.71], [0.31, 3.81, 2.22], [7.49, 11.83, 2.07], [2.07, 5.4, 9.26], [0.65, 10.61, 8.89], [11.84, 6.9, 3.5], [1.23, 6.3, 1.1], [1.68, 3.62, 11.98], [5.38, 5.07, 10.28], [6.02, 7.45, 7.97], [1.9, 0.42, 11.39], [4.96, 0.04, 10.25], [10.59, 10.05, 2.94], [9.99, 2.9, 10.02], [8.85, 3.78, 1.3], [10.91, 2.2, 6.31], [6.48, 2.55, 8.88], [5.4, 8.09, 11.21], [3.25, 5.1, 4.29], [6.22, 12.74, 4.46], [11.56, 2.77, 12.68], [1.01, 8.19, 10.94], [8.7, 6.72, 2.32], [2.08, 2.95, 6.61], [5.57, 10.4, 6.37], [8.2, 0.21, 9.95], [5.98, 10.22, 9.21], [4.93, 4.62, 7.38], [1.27, 11.15, 2.95], [4.57, 10.42, 3.53], [10.7, 7.78, 9.03], [1.21, 0.33, 7.46], [3.06, 9.14, 1.08], [10.5, 10.6, 10.74], [8.19, 5.32, 8.67], [1.56, 1.17, 1.59], [0.27, 1.03, 4.51], [11.91, 11.92, 0.74], [0.16, 8.0, 7.02], [3.08, 8.33, 8.7], [4.93, 2.72, 4.97], [10.13, 8.58, 5.75], [6.32, 5.63, 0.24], [7.35, 2.93, 11.66], [8.15, 2.0, 3.53], [7.71, 6.38, 5.38], [3.2, 10.43, 11.02], [9.26, 0.58, 12.77], [7.29, 10.52, 12.09], [4.39, 2.41, 12.05], [4.45, 0.6, 7.22], [5.93, 8.43, 1.66], [10.53, 4.08, 3.66], [10.67, 12.62, 8.21], [2.59, 6.37, 6.45], [11.98, 11.19, 6.05], [3.15, 0.2, 4.48], [2.1, 7.91, 3.71], [6.11, 4.86, 3.03], [11.91, 4.95, 8.18], [0.26, 9.09, 1.15], [3.36, 6.34, 12.1], [9.42, 12.21, 4.76], [11.77, 0.44, 10.77], [7.6, 9.52, 4.19], [3.26, 2.38, 9.27], [12.17, 5.64, 11.23], [0.22, 4.51, 5.2], [9.08, 5.65, 11.82], [10.28, 5.56, 6.22], [10.93, 1.24, 2.6]]}}, "density": {"method": "The volume that VASP's r²SCAN gave after the learned potential's quench.", "known_error": "Against 31 measured amorphous metals it was 3% high on average, and its root-mean-square error in a change was 9%.", "g_per_cm3": 6.18}, "resistivity": {"method": "Calculated by the Kubo–Greenwood formula, in r²SCAN without spin, by our plane-wave PAW DFT code, at 500 eV on a shifted 3×3×3 mesh. The formula's delta function is broadened to a half-width of 0.1 eV at 1/e of its height. The conductivity is averaged over the axes. The structure is VASP's relaxed one, with no thermal motion, so the temperature enters only by the Fermi function. Spin–orbit coupling, localisation beyond the cell, and a real sample's impurities, voids and surfaces are left out.", "known_error": "It narrowly missed our bar on 93 measured amorphous metals with under 40% of Mn, Fe and Co. It was about 10% low on average, and the root-mean-square error of the logarithm was 26% (32% among films), against 53% for one constant. By a split made afterwards, the 71 that are based on transition metals give 21% against 28%, with 83% of clearly different pairs in the right order, where our bar is 85%. All ten that measure over 300 µΩ cm came out at 0.4 to 0.7 of that. Only one of the 93 held nitrogen, and none was a boride or phosphide of an early transition metal.", "at_300_k_microohm_cm": 171.0, "at_other_broadenings_microohm_cm": {"0.05 eV": 173.0, "0.2 eV": 165.0, "0.4 eV": 164.0}, "notes_on_the_results": {"cautions": ["Among the checked alloys that were calculated at 100 to 200 µΩ cm, one constant did as well as this method (22%), so a small difference from another such alloy may not be real."]}}, "density_of_states": {"method": "Our sums over the same levels, in r²SCAN without spin, by our plane-wave PAW DFT code, each broadened by exp(−x²/s²) with s = 0.15 eV, and counting both spins.", "known_error": "It wasn't checked against measurements. A measured Sommerfeld coefficient is larger than the bare one, by the electrons' coupling to vibrations and spins.", "at_the_fermi_level_per_ev_and_atom": 0.93}, "run_times": ["r²SCAN ground state and Kubo–Greenwood sums in our DFT code (103 atoms): 359 s on 16 vCPUs (AMD EPYC)."]}